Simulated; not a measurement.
{"formula": "Y2AlSi2", "space_group": "P4/mbm", "property": "optical response and colour of a metal", "method": {"name": "r²SCAN", "program": "dft", "known_error": "In our tests on 21 metals, its reflectance near 633 nm missed the measured one by 4 percentage points in the median, but by 19 to 28 in copper, TiN and AuAl₂, and in an earlier test by 38 in VN."}, "notes": ["The spectrum is that of independent particles, without local fields or spin–orbit coupling. The free electrons' damping isn't calculated, but taken as 0.1 eV. The transitions between bands are smeared by 0.1 eV, and their lifetimes, which would smooth peaks and dips, are left out.", "A reflectance is a flat surface's at normal incidence, and the colour is that of its mirror reflection in daylight. They and ε are means over polarisations. The film is free-standing and has that mean ε, and the sunlight is AM1.5G. The sphere is far smaller than the wavelength, and a value for a range is a mean over photon energy.", "The lowest plasmon is taken as the first energy at which ε₁ rises through zero with an ε₂ under 2, or under 5 if that zero is sharp. The strongest peak of energy loss can lie far higher. Over 8 eV ε₁ often grazes zero, so the plasmon can be many eV wide, and another zero could have counted. Its energy hasn't been tested against measurement."], "values": {"unscreened_plasma_energy_of_free_electrons_eV": 3.41, "least_unscreened_plasma_energy_over_polarisations_eV": 3.24, "polarisation_of_plasmon_and_onset": "along c", "lowest_plasmon_eV": 15.42, "interband_onset_eV": null, "reflectance_percent": {"450 nm": 56, "550 nm": 53, "633 nm": 50, "650 nm": 50}, "permittivity_at_633_nm": {"ε1": 9.5, "ε2": 21}, "interband_ε2": {"0.5 eV": 32, "0.75 eV": 24, "1 eV": 17, "1.25 eV": 21, "1.5 eV": 22, "2 eV": 21, "3 eV": 22, "5 eV": 8.7}, "colour_CIELAB": {"L*": 77, "a*": 0, "b*": -3, "C*": 3}, "sunlight_absorbed_by_an_opaque_piece_percent": 47, "daylight_through_a_10_nm_film_percent": 19, "width_of_hyperbolic_range_eV": 0.0, "absorption_of_a_small_sphere_in_water_um2_per_um3": {"400 to 700 nm": 10, "700 to 1350 nm": 4.6}, "mean_interband_ε2_from_800_to_2500_nm": 22}, "structure": {"cell": {"a": 6.855, "c": 4.31}, "sites": [["Y", "4g", 0.1782, 0.6782, 0], ["Al", "2b", 0, 0, 0.5], ["Si", "4h", 0.377, 0.877, 0.5]], "relaxed_in": "r²SCAN", "starting_structure": "a calculated one from the Alexandria database"}, "ground_state": {"method": "r²SCAN", "program": "dft", "energy_above_hull_meV_per_atom": 9, "magnetic_order": "none"}, "notes_on_the_results": {"notes": ["The free electrons' plasma energy is 3.41 eV (3.2 across c and 3.7 along c). The plasmon is given for light polarised along c, where the crystal conducts best. That polarisation's ε₁ first rises through zero at 1.02 eV, but with an ε₂ of 17 that is too damped to count as a plasmon. The lowest zero that is sharp, or has little loss, is the plasmon at 15.42 eV.", "Up to 8 eV, the mean ε₂ of the transitions between bands has a local peak of 26 at 2.7 eV. For light polarised along c, the ε₂ of the transitions between bands is already over 1 at 0.3 eV, the lowest energy that is looked at, so no onset is given. A clear window, in which it stays under 1 just above the plasmon, is looked for only where the plasmon lies under 5 eV.", "The absorption of a small sphere of it in water has no strong, clear peak between 0.5 and 5 eV, but rises to 62 μm² per μm³ by 5 eV. The sphere's plasmon needs ε₁ near −3.5 and a small ε₂.", "From 2.87 eV to 4.79 eV, ε₁ is negative for one polarisation and positive for another, and that is the widest of several such stretches. But to count as hyperbolic it has to be larger in size than ε₂ in both, and no such range is 0.05 eV wide. Within that stretch it comes nearest at 3.20 eV, where ε is −9.1 + 21i across c and 3.9 + 11i along c.", "The remaining notes are on the crystal's structure and ground state.", "The crystal lies 9 meV per atom above another structure of this formula, a measured one (COD 1526746) in space group Immm."]}, "run_times": {"this_property": ["r²SCAN single point with independent-particle optics (10 atoms, 300 k-points, 150-point k-mesh for the optics, 114 bands, k·p interpolation between the k-points): 60 s on 4 vCPUs (AMD EPYC)."]}}